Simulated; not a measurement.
{"formula": "InAl3P4", "space_group": "P-43m", "property": "a dopant's or impurity's charge states, levels and formation energy", "of": {"defect": "Be on In's site"}, "series": ["Guests on In's site in InAl3P4 (P-43m)", "Be on In's site in different crystals"], "results": {"r²SCAN": {"method": {"name": "r²SCAN supercell at one k-point, searched from several starting structures in PBEsol, corrected for its size, and set against HSE06's band edges, with the energies of the states that are stable or nearly so from a larger supercell of 96 atoms", "program": "VASP 6.6.1 for the supercells and the alignment of the band edges, and our DFT code for the host's permittivities, gap in HSE06 and competing phases, with our own scripts for the search, the relaxations and the size correction", "known_error": "As it's run here, 23 levels of single acceptors were 0.20 eV from measured ones on average, or 48% of their mean depth, and mostly too deep. It gave no value for 1 more, which may be the harder ones. The tests of the method as it's run here weren't blind: the calculation, and our rules for which values count, were refined after results on those cases had been seen, though nothing was fitted to them. With earlier builds and no larger supercell, a blind test missed our pass mark on 15 acceptors, whose depths were 0.20 eV from measured ones on average (75% of the mean depth), and mostly too large. Formation energies were checked only for 8 interstitial 3d metals in Si, and were 0.43 eV (16%) from measured ones on average, and mostly too low.", "formation_energies": "They are VASP's, all lowered by 0.02 eV, which is our DFT code's difference from it on single points at a charge of −1, each with its own elements. That is because VASP's PAW files here are lighter."}, "values": {"host_band_gap_in_HSE06_eV": 2.4, "stable_charges": [0, -1], "transition_levels": [{"charges": "0/-1", "rests_on": "a hydrogen-like model with r²SCAN's band mass", "above_valence_band_eV": 0.14, "below_conduction_band_eV": 2.26, "kind": "shallow acceptor"}], "formation_energy_with_fermi_level_at_valence_band_top_eV": {"+1": 1.56, "0": 1.36, "-1": 1.5}, "formation_energy_with_fermi_level_in_mid_gap_eV": 0.3, "growth_for_these_energies": {"favours_the_defect": "most", "chemical_potentials_from_elements_at_0_K_eV": {"Be": -0.23, "In": -0.27}, "in_equilibrium_with": ["the phases into which the crystal would decompose, in its place", "solid Be₃P₂ (structure by analogy)", "solid InP from the Materials Project", "solid BeP₂ from the Materials Project"]}}, "bader_charges": {"method": "Bader's partition of r²SCAN's density in our DFT code, on VASP's structures and spins, in units of e. They are usually much smaller than formal charges.", "by_the_cell's_charge": {"−1": {"guest": 1.61, "atom_that_it_replaces": 0.95, "nearest_neighbours": [{"element": "P", "count": 4, "mean_charge": -2.18, "in_the_perfect_crystal": -1.89}]}}}, "second_code": {"method": "Our DFT code repeated the stable states in r²SCAN as single points on VASP's structures and spins, with its own PAW files and its own energies of the elements. It then searched each for a lower electronic state, with the spin free and the atoms held. The structures, the band edges, any change in a larger supercell and any hydrogen-like estimate are taken from the first calculation, so those aren't checked.", "formation_energy_from_the_elements_in_mid_gap": {"VASP_eV": 0.36, "dft_eV": 0.35, "difference_as_percent": -5.2}, "search_by_charge": {"−1": "It found no state more than 0.05 eV lower."}}}, "HSE06": {"method": {"name": "HSE06 supercell at one k-point, with the atoms relaxed from where r²SCAN left them after a search in PBEsol, and corrected for its size, with r²SCAN's changes of energy in a larger supercell of 96 atoms", "program": "Our DFT code, after the semilocal runs in VASP 6.6.1, with our own scripts for the search, the relaxations and the size correction", "known_error": "As it's run here, 22 levels of single acceptors were 0.12 eV from measured ones on average, or 29% of their mean depth. It gave no value for 2 more, which may be the harder ones. The tests of the method as it's run here weren't blind: the calculation, and our rules for which values count, were refined after results on those cases had been seen, though nothing was fitted to them."}, "values": {"host_band_gap_eV": 2.4, "stable_charges": [0, -1], "transition_levels": [{"charges": "0/-1", "rests_on": "a hydrogen-like model with r²SCAN's band mass", "above_valence_band_eV": 0.14, "below_conduction_band_eV": 2.26, "kind": "shallow acceptor"}]}}, "DD-RSH-CAM": {"method": {"name": "DD-RSH-CAM supercell at one k-point, with the atoms relaxed from where r²SCAN left them after a search in PBEsol, and corrected for its size, with r²SCAN's changes of energy in a larger supercell of 96 atoms", "program": "Our DFT code, after the semilocal runs in VASP 6.6.1, with our own scripts for the search, the relaxations and the size correction", "known_error": "As it's run here, 20 levels of single acceptors were 0.53 eV from measured ones on average, or 122% of their mean depth, and mostly too deep. We count that as a miss. It gave no value for 4 more, which may be the harder ones. The tests of the method as it's run here weren't blind: the calculation, and our rules for which values count, were refined after results on those cases had been seen, though nothing was fitted to them."}, "values": {"host_band_gap_eV": 2.55, "stable_charges": [0, -1], "transition_levels": [{"charges": "0/-1", "rests_on": "a hydrogen-like model with r²SCAN's band mass", "above_valence_band_eV": 0.14, "below_conduction_band_eV": 2.41, "kind": "shallow acceptor"}]}}}, "agreement": "The functionals r²SCAN, HSE06 and DD-RSH-CAM agree that this defect can turn negative (an acceptor level), and that it is stable at a charge of 0 and −1. A level counts here however deep it is, and needn't dope the crystal. The one level that can be compared is (0/−1): r²SCAN, HSE06 and DD-RSH-CAM make it shallow by the same hydrogen-like model, and differ by 1% of the gap. These results aren't independent: the hybrids start from r²SCAN's structures and spins, or from each other's, and try no other charge, and r²SCAN takes HSE06's band edges.", "formation_energy_from_the_elements_in_mid_gap": {"about": "The guest comes from its element at 0 K, and any atom that it replaces returns to its own, so no compound limits their chemical potentials. The Fermi level is in the middle of HSE06's gap, and each method has its own lowest charge there. The elements have r²SCAN's structures and magnetic orders in each method, but for weak moments and moves worth under 0.05 eV, and any change that r²SCAN found in a larger supercell is added in each. Unless it's noted otherwise, the r²SCAN and rev-vdW-DF2 values are VASP's, shifted by our DFT code's difference from it on single points in r²SCAN. The HSE06 value comes from the same code and supercells as its levels, with no dispersion forces. The rev-vdW-DF2 value comes from single points in VASP on r²SCAN's structures and spins, at each charge within 0.5 eV of the lowest in r²SCAN. HSE06's and rev-vdW-DF2's formation energies haven't been checked against measurements.", "r²SCAN": {"program": "VASP, shifted towards our DFT code", "charge": -1, "energy_eV": 0.35}, "HSE06": {"program": "our DFT code", "charge": -1, "energy_eV": 0.27, "by_charge_with_fermi_level_at_valence_band_top_eV": {"−1": 1.47}}, "rev-vdW-DF2": {"program": "VASP, shifted towards our DFT code", "charge": -1, "energy_eV": -0.14}, "agreement": {"on_the_sign": "they disagree", "spread_eV": 0.49, "spread_as_percent_of_the_mean_size": 193}}, "explaining_quantities": {"about": "These are for the first supercell, and the charges that came out stable, except those whose energy is only an estimate. Each functional relaxes from the last one's structure, and stops once it's predicted to gain under 8 meV more (16 in r²SCAN, after its first step), so distances may be a few hundredths of an Å off its own minimum, or still the last one's. One k-point can split bonds that should be equal, by as much as 6% for a soft centre in a narrow gap, and so a splitting of that size doesn't show a real distortion. A guest's move off its site may be false too. Orbitals are Kohn–Sham ones at the supercell's one k-point, which misses the band edges, and count from that functional's own valence-band top with no correction for the cell's charge, so they aren't transition levels. The nearest atoms needn't all be bonded.", "host_band_edges_on_r²SCAN's_structure_with_the_mean_potentials_aligned": {"r²SCAN": {"valence_band_top_eV": 0.0, "conduction_band_bottom_eV": 2.06}, "HSE06": {"valence_band_top_eV": -0.28, "conduction_band_bottom_eV": 2.12}}, "host_static_permittivity_in_r²SCAN_principal_values": [10.2, 10.2, 10.2], "r²SCAN": {"moments_and_shares": "within VASP's atomic spheres", "nearest_atoms_of_the_replaced_atom_Å": {"P": [2.52, 2.52, 2.52, 2.52]}, "by_charge": {"-1": {"nearest_atoms_Å": {"P": [2.23, 2.24, 2.24, 2.24]}, "guest_off_its_site_Å": 0.01, "largest_move_of_a_host_atom_Å": 0.29, "the_cell's_moment_μB": 0, "highest_filled_orbital": {"eV": -0.28, "percent_on_the_guest": 2}, "lowest_empty_orbital": {"eV": 2.53, "percent_on_the_guest": 1}}}}, "HSE06": {"moments_and_shares": "Hirshfeld's and Voronoi's, in our DFT code", "nearest_atoms_of_the_replaced_atom_Å": {"P": [2.52, 2.52, 2.52, 2.52]}, "by_charge": {"-1": {"nearest_atoms_Å": {"P": [2.23, 2.24, 2.24, 2.24]}, "guest_off_its_site_Å": 0.01, "largest_move_of_a_host_atom_Å": 0.29, "the_cell's_moment_μB": 0, "highest_filled_orbital": {"eV": -0.32, "percent_on_the_guest": 2}, "lowest_empty_orbital": {"eV": 2.91, "percent_on_the_guest": 1}}}}, "DD-RSH-CAM": {"moments_and_shares": "Hirshfeld's and Voronoi's, in our DFT code", "nearest_atoms_of_the_replaced_atom_Å": {"P": [2.52, 2.52, 2.52, 2.52]}, "by_charge": {"-1": {"nearest_atoms_Å": {"P": [2.23, 2.24, 2.24, 2.24]}, "guest_off_its_site_Å": 0.01, "largest_move_of_a_host_atom_Å": 0.29, "the_cell's_moment_μB": 0, "highest_filled_orbital": {"eV": -0.32, "percent_on_the_guest": 2}, "lowest_empty_orbital": {"eV": 3.07, "percent_on_the_guest": 1}}}}}, "structure": {"host": {"relaxed_in": "r²SCAN", "relaxed_by": "our DFT code", "cell": {"a": 5.579}, "sites": [["In", "1a", 0, 0, 0], ["Al", "3c", 0, 0.5, 0.5], ["P", "4e", 0.261, 0.261, 0.261]], "starting_structure": "an ordered model of a disordered alloy, made by putting other elements into a structure from the Materials Project or the Crystallography Open Database and relaxing it with the learned potential PET-OMat"}, "defect_in_r²SCAN": {"supercell_vectors_Å": [[-5.579, -5.579, 5.579], [-5.579, 5.579, 5.579], [-5.579, 0.0, -11.159]], "the_16_nearest_atoms_from_the_guest_by_charge_Å": {"-1": [["P", -1.29, 1.29, -1.28], ["P", 1.29, -1.29, -1.29], ["P", 1.29, 1.29, 1.29], ["P", -1.3, -1.29, 1.3], ["Al", 0.0, 2.72, -2.72], ["Al", -2.72, 0.02, -2.72], ["Al", -2.72, 2.73, 0.01], ["Al", 2.73, 0.02, 2.72], ["Al", 2.73, 2.72, 0.01], ["Al", 0.01, 2.72, 2.73], ["Al", 0.02, -2.73, -2.72], ["Al", -2.72, -2.73, 0.02], ["Al", -0.02, -2.73, 2.73], ["Al", 2.73, -2.73, -0.02], ["Al", 2.73, -0.02, -2.74], ["Al", -2.73, -0.01, 2.75]]}}}, "notes": {"on all the methods": ["Charges from +1 to −1 were calculated, in a supercell of 48 atoms whose images lie 9.7 Å apart. There, at one mean-value k-point, away from Γ, VASP relaxed 28 defect structures with PBEsol, and then, with r²SCAN, the best at each charge that the defect held. A relaxation stops, often at its first step in the second functional, once it is predicted to gain under 4 meV more in the first or 8 meV in the second (16 after its first step), and that gain is counted. One that runs out of steps may have up to 50 meV left. The size correction (after Kumagai and Oba) uses a static permittivity of 10.2. Of the structures in PBEsol, 16 began from random distortions, at charges of +1 and −1, and eleven of these came to no usable end. Where PBEsol left other forms near the best there, the lowest few were relaxed in r²SCAN too. Last, one in PBEsol began from the best structure of a nearby charge. That stage, with its finds carried to nearby charges, lowered the first supercell's own state by 0.08 eV at +1.", "At a charge of −1, it has 4 P at 2.24 Å, where In had 4 P at 2.52 Å.", "Only the nearest neighbours are listed, so longer bonds may be left out.", "Every value leaves out spin–orbit coupling, which in r²SCAN narrows the host's gap by 0.04 eV (2%).", "The host was relaxed with its symmetry kept. On a coarser k-mesh that both codes took, VASP's gap with the supercell's PAW files differs from our DFT code's in HSE06 by +0.001 eV (+0.1%), and in DD-RSH-CAM by +0.004 eV (+0.1%).", "DD-RSH-CAM's share of exact exchange comes from the electronic permittivity in r²SCAN, and wasn't made self-consistent. Fitted to the screening in the random-phase approximation on r²SCAN's bands, its inverse range is 1.23 Å⁻¹.", "The search can still miss a lower structure. In 91 settled defects of a random sample, twelve further random starting structures at each charge that they held lowered the least energy at some Fermi level by over 0.1 eV in 11, in r²SCAN's first supercell. The median of those falls was 0.4 eV (17% of the gap), and the largest 1.9 eV. Counting unstable charges too, 27 of 424 states fell by over 0.1 eV. This record's values include no such further random structures.", "At a charge of +1, the stage with random starts replaced the search's earlier state, for a gain of under 0.5 eV. That earlier state didn't go on to any larger supercell or hybrid, where it could be the lower. ", "To scale any error here, 0.1 eV is 4.2% of this crystal's gap in HSE06. The tests and other runs of ours that the methods' notes cite mostly used earlier builds of the programs."], "on r²SCAN": ["Aligned by the mean electrostatic potential, HSE06's valence-band top lies 0.28 eV below r²SCAN's, and its conduction-band bottom 0.06 eV above r²SCAN's, whose gap is 2.06 eV with the supercell's settings. Unless it is said below, a deep level stays put while those edges move, so its depth changes by that edge's shift.", "With r²SCAN, VASP also relaxed the states that are stable or nearly so in a larger supercell, of 96 atoms whose images lie 13.7 Å apart, and corrected them likewise. That changed their energies by −0.03 eV at +1 and −0.01 eV at −1. The results include those changes, while the structures are the first cell's. Any other charge takes the change of the nearest one that was repeated. Counting from the valence-band top, the first cell alone gave (0/−1) shallow, about 0.14 eV from the valence-band top by a hydrogen-like model.", "The level (0/−1) is shallow: no deeper state of its hole was found by a search that began in PBEsol, and a hydrogen-like model with a calculated band mass of 1.1 free-electron masses binds it by roughly 0.14 eV. No positive state was found to be stable in the gap (though the crossing (+1/−1) lies only 0.03 eV inside the valence band).", "At a charge of +1 it or the atoms near it can rearrange, but the best such structure that was found misses being stable by 0.19 eV where it comes nearest: it has 3 P at 2.14 Å, where In had 4 P at 2.52 Å (of which 1 P is now 3.88 Å away), and lies 0.6 Å off the site, and 2 P atoms have moved 0.6 to 0.8 Å off their sites, and two P have formed a bond of 2.37 Å.", "These energies put the crystal 12 meV per atom above its competing phases of other formulas, which is within the functional's error, so it is taken as level with them, which narrows the chemical potentials' range or fixes them.", "With the Fermi level less than 0.90 eV below the conduction-band bottom its energy is below zero, so it would form until it had pushed the Fermi level back.", "HSE06 often makes so wide a gap too narrow, by a few tenths of an eV or, in the widest, by over 2 eV, so levels may lie further from one edge or both than is given, and one just inside the true gap may be missed. The edges' error also passes into the formation energies of charged states, and of those with a shallow or localised carrier.", "The chemical potentials rest on energies at 0 K in r²SCAN, by our DFT code, of the elements, the host and any competing phases, each relaxed within its symmetry and searched for lower magnetic states in small cells. Those phases were picked from lists of known and predicted crystals by earlier calculations and learned potentials' estimates, so one may have been missed. Unmeasured cells that seem to be only the host with a little of the guest weren't counted."], "on HSE06": ["Our DFT code then relaxed the perfect cell and three of the defect's structures in HSE06, on the same lattice. The perfect cell's atoms moved by up to 0.01 Å, which gained 0.00 eV, and the defect's structures were given the same moves beforehand. The valence-band top and the gap of 2.40 eV are HSE06's by our DFT code for the crystal's own cell, whose atoms were relaxed likewise, but on a k-mesh and with its symmetry kept. That hardly changed the gap.", "At each structure's end our DFT code searched for a lower electronic state, with the net spin free. The atoms were held in that search, so it can miss a state that is lower only once they have moved. For the states that count it found none more than 0.03 eV lower.", "With r²SCAN, VASP also relaxed the states that are stable or nearly so in a larger supercell, of 96 atoms whose images lie 13.7 Å apart, and corrected them likewise. That changed their energies by −0.03 eV at +1 and −0.01 eV at −1. HSE06 wasn't run in that cell, and its energies at those charges are given the same changes. Any other charge takes the change of the nearest one that was repeated.", "As the Fermi level rises through the gap, the defect's charge goes from 0 to −1. (0/−1) is shallow: no deeper state of its hole was found, and a hydrogen-like model with a calculated band mass of 1.1 free-electron masses binds it by roughly 0.14 eV. No positive state was found to be stable in the gap (though the crossing (+1/−1) lies only 0.03 eV inside the valence band).", "Counting from the valence-band top, the study from r²SCAN's energies, in the same gap, has (0/−1) shallow, about 0.14 eV from the valence-band top by a hydrogen-like model.", "At a charge of +1 it can rearrange, but the best such structure that was found misses being stable by 0.19 eV where it comes nearest: it has 3 P at 2.14 Å, where In had 4 P at 2.52 Å (of which 1 P is now 3.87 Å away), and lies 0.6 Å off the site, and 2 P atoms have moved 0.7 to 0.8 Å off their sites, and two P have formed a bond of 2.36 Å.", "In HSE06 some of the charge is in a band at a charge of 0, so that state is left out.", "The defect's own relaxation in HSE06 gained 0.02 eV at +1 and 0.01 eV at −1.", "These further numbers aren't settled. A state at a charge of 0 isn't counted, since some of the charge is in a band. If it is counted, then by HSE06's own states, at +1, 0 and −1, (0/−1) lies 0.07 eV inside the valence band. The energy of so spread a hole depends on the cell. At its one k-point, the perfect crystal's highest filled level lies 0.45 eV below the valence-band top, and the hole gains up to 0.13 eV by exchange with itself.", "A shallow level's depth isn't the hybrid's own, since the model takes the mass and permittivity that the study in r²SCAN used. HSE06 often makes so wide a gap too narrow, by a few tenths of an eV or, in the widest, by over 2 eV, so levels may lie further from one edge or both than is given, and one just inside the true gap may be missed."], "on DD-RSH-CAM": ["Our DFT code then relaxed the perfect cell and three of the defect's structures in DD-RSH-CAM, on the same lattice. The perfect cell's atoms hardly moved. The valence-band top and the gap of 2.55 eV are DD-RSH-CAM's by our DFT code for the crystal's own cell, whose atoms were relaxed likewise, but on a k-mesh and with its symmetry kept. That hardly changed the gap. DD-RSH-CAM's share of exact exchange falls from 100% at short range to 13% at long range, which is the inverse of the crystal's electronic permittivity, and is half way between at 0.4 Å.", "At each structure's end our DFT code searched for a lower electronic state, with the net spin free. The atoms were held in that search, so it can miss a state that is lower only once they have moved. For the states that count it found none more than 0.03 eV lower.", "With r²SCAN, VASP also relaxed the states that are stable or nearly so in a larger supercell, of 96 atoms whose images lie 13.7 Å apart, and corrected them likewise. That changed their energies by −0.03 eV at +1 and −0.01 eV at −1. DD-RSH-CAM wasn't run in that cell, and its energies at those charges are given the same changes. Any other charge takes the change of the nearest one that was repeated.", "As the Fermi level rises through the gap, the defect's charge goes from 0 to −1. (0/−1) is shallow: no deeper state of its hole was found, and a hydrogen-like model with a calculated band mass of 1.1 free-electron masses binds it by roughly 0.14 eV. No positive state was found to be stable in the gap (though +1 misses by only 0.01 eV).", "Counting from the valence-band top, the study from r²SCAN's energies, in HSE06's gap of 2.4 eV, has (0/−1) shallow, about 0.14 eV from the valence-band top by a hydrogen-like model.", "At a charge of +1 it can rearrange, but the best such structure that was found misses being stable by 0.01 eV where it comes nearest: it has 3 P at 2.14 Å, where In had 4 P at 2.52 Å (of which 1 P is now 3.86 Å away), and lies 0.5 Å off the site, and 2 P atoms have moved 0.6 to 0.8 Å off their sites, and two P have formed a bond of 2.36 Å.", "In DD-RSH-CAM some of the charge is in a band at a charge of 0, so that state is left out.", "The defect's own relaxation in DD-RSH-CAM gained 0.01 eV at +1 and 0.00 eV at −1.", "These further numbers aren't settled. A state at a charge of 0 isn't counted, since some of the charge is in a band. If it is counted, then by DD-RSH-CAM's own states, at +1, 0 and −1, the metastable (0/−1) lies 0.05 eV above the valence-band top. The energy of so spread a hole depends on the cell. At its one k-point, the perfect crystal's highest filled level lies 0.45 eV below the valence-band top, and the hole gains up to 0.23 eV by exchange with itself.", "A shallow level's depth isn't the hybrid's own, since the model takes the mass and permittivity that the study in r²SCAN used."]}, "run_times": ["HSE06 single point, with a search for lower states, in our DFT code (48 atoms): 54 s on 8 vCPUs (AMD EPYC).", "HSE06 relaxation, with a search for lower states, in our DFT code, 4 runs (48 atoms): 34 to 215 s each on 8 vCPUs (AMD EPYC, Intel Xeon).", "HSE06 band edges of the host in our DFT code, 2 runs (8 atoms): 5 to 9 s each on 16 vCPUs (AMD EPYC).", "HSE06 relaxation of the host's own cell in our DFT code (8 atoms): 13 s on 8 vCPUs (AMD EPYC).", "DD-RSH-CAM single point, with a search for lower states, in our DFT code (48 atoms): 67 s on 8 vCPUs (AMD EPYC).", "DD-RSH-CAM relaxation, with a search for lower states, in our DFT code, 4 runs (48 atoms): 33 to 281 s each on 8 vCPUs (AMD EPYC, Intel Xeon).", "DD-RSH-CAM band edges of the host in our DFT code, 2 runs (8 atoms): 6 to 10 s each on 16 vCPUs (AMD EPYC).", "DD-RSH-CAM relaxation of the host's own cell in our DFT code (8 atoms): 36 s on 8 vCPUs (Intel Xeon).", "HSE06 single point of a reference in our DFT code, 2 runs (1 to 2 atoms): 12 to 15 s each on 8 vCPUs (AMD EPYC).", "r²SCAN single point, with a search for lower states, in our DFT code, 2 runs (48 atoms): 22 to 37 s each on 8 vCPUs (AMD EPYC, Intel Xeon).", "r²SCAN single point of a reference in our DFT code, 2 runs (1 to 2 atoms): 3 to 4 s each on 8 vCPUs (AMD EPYC)."]}